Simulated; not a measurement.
{"formula": "Rh5Pt4", "space_group": "I4/mmm", "property": "Bader charges", "method": {"name": "r²SCAN, with Bader's analysis of the density", "program": "our DFT code", "known_error": "In our tests on over 100 crystals, our DFT code's and VASP's mean charges of an element differed by 0.01 e in the median, and by about 0.3 e at most, in perchlorates, where our DFT code's match a calculation with all the electrons."}, "notes": ["A Bader charge is not an oxidation state: in a salt it's usually smaller, and in an alloy it also counts how the atoms share the space.", "Our own script averages the atoms' charges, and gives any maximum of the density on a bond between two like atoms of a non-metal or metalloid to those atoms.", "Electrons between the atoms, as in an electride, count as an atom's unless the density has a maximum there.", "The values leave out spin–orbit coupling.", "The remaining notes are on the crystal's structure and ground state.", "The magnetic orders were compared without spin–orbit coupling, which is strong on Rh, and can change which is lowest."], "caution": "The crystal's structure or ground state is in some doubt; see the notes after the results.", "values": {"mean_charges_e": {"Rh": 0.16, "Pt": -0.2}, "mean_basin_volumes_Å3": {"Rh": 13.5, "Pt": 15.6}}, "structure": {"cell": {"a": 8.204, "c": 3.862}, "sites": [["Rh", "2a", 0, 0, 0], ["Rh", "8h", 0.3358, 0.3358, 0], ["Pt", "8i", 0.3282, 0, 0]], "relaxed_in": "r²SCAN", "starting_structure": "a calculated one from the Alexandria database"}, "ground_state": {"method": "r²SCAN", "program": "our DFT code", "energy_above_hull_meV_per_atom": 5, "magnetic_order": "ferromagnetic", "kind_of_order_is_decided_in_this_method": false}, "notes_on_the_results": {"notes": ["The remaining notes are on the crystal's structure and ground state.", "The magnetic order is undecided, since the lowest states are too close to rank with confidence. DFT often gives a metal weak moments that the real one lacks, so this one's may not be real."]}, "run_times": {"this_property": ["Our DFT code, r²SCAN single point with Bader charges (9 atoms, 648 k-points, spin-polarised): 1.7 min on 4 vCPUs (Intel Xeon)."]}}